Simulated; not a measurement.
{"material": "amorphous SiO₂/largely crystalline HfO₂ with an oxide layer of 75% Ba and 25% Gd", "family": "dipole layers between amorphous silica and largely crystalline hafnia", "design": {"dopant": "Gd", "codopant": "Ba", "share": 75}, "added_cations_1e14_per_cm2": {"Ba": 5.44, "Gd": 1.81}, "method": "Learned potentials made this structure. NEP89 quenched the two films, and PET-MAD relaxed them, and then, with every mass set to 25 u, melted the middle of the stack at 5000 K, held it at 3200 K for 4.5 ps, cooled it to 1400 K in 9 ps and then to 100 K, and relaxed it. r²SCAN in VASP at 420 eV (PAW, Γ point, dipole correction) then relaxed it for up to 12 steps, towards 0.12 eV/Å. Atoms tagged 0 stayed where the potentials put them, and those tagged 2 moved as one body. A threshold shift is the vacuum step of a blank, which is the same stack with a layer of HfO₂, less this stack's. The learned potential is poor for open 4f shells, so it melted Y in place of Gd, and only the DFT relaxation tells the two apart. There Gd is trivalent, with its 4f electrons held in the core, so their levels are left out of the gap. Our DFT code has no PAW file of Eu, Gd or Yb with 4f in the core, so VASP calculated these cells. The undoped ones are our DFT code's.", "check_against_measurements": "This method missed its check: for six elements, differences between mean shifts were 0.32 V off, where 0.25 was allowed and predicting no change gives 0.44. That supports a large change's direction, and not its size. The other quantities are unchecked. No measured shift was compared for Ba. Measured with Gd alone, in other stacks: about −0.35 V from a cap of unknown dose, though +0.11 V without the gate's silicon overlayer (Caraveo-Frescas et al., Applied Physics Letters, 2012).", "limits": "There is no silicon channel, gate metal or fixed charge, and the layer was put at the interface by hand. The potentials have no explicit long-range electrostatics. PET-MAD's energies favour large dipoles more than r²SCAN's do, so it probably exaggerates differences between layers. The slab's free faces can set its gap. The melt's height is fixed by an assumed volume for each oxide, which the added thickness mostly repeats.", "note": "This is one small glass. Its step scatters from glass to glass by 0.6 to 1.2 V, depending on the layer, so only the mean of many is a prediction. A state's shares are of its weight inside VASP's PAW spheres, and another division would give other shares.", "zero_of_the_shifts": "The blank only adds HfO₂ to HfO₂, which should shift nothing, yet its vacuum step lies 0.26 ± 0.05 V from that of the stack with no layer, for an unknown cause. So the zero of these shifts is unsure by about that much, and those from the blank were mostly more negative than the measured ones.", "threshold_shift_of_all_cells_V": {"mean": -1.005, "standard_error": 0.079, "cells": 126, "mean_from_the_stack_with_no_layer": -0.74}, "r2SCAN": {"vacuum_step_hafnia_less_silica_eV": -2.036, "slab_gap_eV": 2.22, "highest_filled_state_shares": {"O": 0.97, "Si": 0.03, "Hf": 0.0, "Ba": 0.0, "Gd": 0.0}, "lowest_empty_state_shares": {"O": 0.14, "Si": 0.0, "Hf": 0.86, "Ba": 0.0, "Gd": 0.0}, "threshold_shift_V": 0.174, "largest_force_left_eV_per_angstrom": 0.63, "dopants": {"Ba": {"effective_coordination_number": 5.8, "oxygen_bond_angstrom": 2.783, "share_of_its_oxygens_on_Si": 0.55, "share_of_its_oxygens_on_Hf": 0.67}, "Gd": {"effective_coordination_number": 5.18, "oxygen_bond_angstrom": 2.31, "share_of_its_oxygens_on_Si": 0.64, "share_of_its_oxygens_on_Hf": 0.36}}, "Si_O_Si_bridges": 39, "oxygens_on_one_Si": 18, "O_O_bonds": 0}, "structure_from_the_learned_potentials": {"cell_angstrom": [10.5, 10.5, 30.0], "elements": "O O O O Si O Si O O O O O Si O O Si Si Si O Si Si O O O Si O Si O O Si O O O Si O O O O O Si Si O O Si O O O O O Si Si O O O O O O Si Si O Si O O O Si Si O O Si O O Si O Hf Hf O O O O O O O O O O O O Hf O O Hf Hf O O O Hf Hf O O Hf O Hf Hf O Hf Hf Hf Hf O O Hf O Hf O O O O O O O O O O Hf O O O O Hf Hf Hf Hf O O O O Hf O Hf O O Hf O O O O Ba Gd O O Ba O Ba O Gd Ba O O Ba O Ba", "tags": "01001111001000010100011011110001001000001110110010001011111100011010110121211222221112211222122211121112112111222212111121112122211212222221211111111111111111111", "positions_angstrom": [[7.958, 3.794, 7.789], [8.323, 2.076, 10.234], [5.118, 6.359, 5.489], [9.864, 5.05, 6.238], [2.964, 9.497, 9.726], [0.234, 3.026, 9.405], [2.801, 3.362, 11.518], [8.661, 2.814, 15.644], [9.252, 0.925, 7.94], [0.346, 1.408, 5.807], [4.436, 3.407, 11.814], [6.62, 9.999, 7.803], [1.799, 3.466, 8.751], [5.679, 4.941, 7.578], [5.818, 0.955, 5.63], [0.269, 9.972, 17.543], [1.825, 1.175, 6.485], [4.658, 7.703, 15.344], [1.164, 7.209, 6.696], [4.845, 2.131, 6.181], [5.746, 4.946, 5.945], [6.074, 3.74, 9.794], [7.054, 7.735, 12.557], [1.703, 10.051, 6.49], [1.254, 0.655, 11.263], [4.824, 9.271, 15.656], [6.847, 7.223, 11.052], [5.878, 5.826, 11.44], [5.318, 7.782, 7.819], [0.31, 5.913, 7.27], [3.46, 8.271, 6.144], [5.467, 1.91, 15.777], [8.858, 8.914, 8.969], [5.643, 9.071, 8.752], [2.817, 8.458, 10.986], [2.117, 8.838, 8.569], [7.311, 4.863, 5.48], [4.976, 3.59, 5.429], [1.847, 2.175, 7.773], [2.095, 8.552, 6.971], [9.422, 7.601, 9.514], [4.552, 7.418, 13.73], [10.43, 0.712, 10.377], [9.296, 1.217, 6.311], [7.146, 1.279, 12.745], [2.885, 3.562, 9.887], [4.357, 10.012, 9.07], [9.771, 6.56, 8.295], [6.08, 8.39, 10.193], [6.4, 3.652, 8.262], [5.002, 7.804, 6.219], [8.697, 2.614, 5.735], [8.234, 6.69, 10.393], [8.28, 0.032, 5.761], [1.911, 2.015, 11.985], [7.13, 3.642, 12.048], [2.065, 4.558, 12.249], [9.686, 1.724, 9.36], [6.036, 1.196, 17.102], [0.192, 7.608, 10.652], [6.719, 10.214, 6.166], [3.318, 1.574, 5.907], [5.481, 2.404, 7.691], [9.446, 2.655, 12.642], [8.119, 2.223, 11.858], [8.514, 4.124, 6.292], [2.486, 0.427, 10.247], [6.064, 8.851, 5.541], [5.794, 4.165, 11.286], [6.002, 6.869, 15.734], [1.253, 4.799, 8.002], [1.299, 8.24, 11.723], [6.356, 2.522, 22.748], [2.233, 2.857, 20.555], [7.821, 2.52, 24.14], [9.493, 9.38, 18.367], [0.33, 3.952, 20.951], [1.103, 6.023, 22.751], [1.104, 9.527, 22.747], [1.106, 2.526, 22.757], [9.079, 9.536, 22.55], [3.867, 7.776, 24.506], [1.645, 2.267, 18.86], [3.191, 7.298, 15.888], [2.421, 7.395, 20.47], [6.674, 4.268, 24.57], [3.83, 9.537, 22.551], [3.116, 0.794, 18.668], [5.373, 7.601, 20.984], [3.866, 4.274, 24.517], [5.243, 7.771, 23.041], [7.826, 6.019, 24.139], [7.417, 0.392, 16.843], [1.429, 7.775, 24.559], [9.082, 2.523, 22.558], [5.237, 0.773, 23.04], [6.385, 6.175, 13.823], [5.211, 4.356, 20.977], [5.508, 0.829, 20.985], [10.488, 0.776, 23.042], [4.126, 2.511, 19.366], [2.697, 9.577, 15.685], [9.029, 9.798, 20.299], [6.679, 7.77, 24.566], [5.433, 9.53, 20.202], [8.697, 1.983, 17.335], [7.826, 9.524, 24.136], [1.893, 9.323, 20.632], [10.282, 0.823, 20.934], [5.379, 5.978, 18.999], [2.576, 6.023, 24.136], [6.353, 9.522, 22.751], [2.574, 2.524, 24.145], [9.113, 4.274, 24.514], [5.21, 0.332, 18.227], [1.422, 0.772, 24.569], [2.632, 4.716, 19.723], [2.523, 0.787, 20.795], [3.641, 9.373, 19.431], [2.759, 10.394, 14.02], [9.113, 0.772, 24.515], [0.802, 9.059, 16.34], [7.61, 3.899, 20.464], [6.89, 5.84, 20.306], [6.67, 0.773, 24.565], [6.568, 2.55, 18.007], [3.864, 0.776, 24.513], [1.425, 4.276, 24.571], [10.491, 7.775, 23.038], [9.299, 2.688, 20.372], [3.865, 6.045, 20.403], [10.49, 4.272, 23.045], [10.475, 8.367, 20.797], [9.08, 6.025, 22.554], [9.118, 7.776, 24.507], [3.833, 6.02, 22.554], [2.575, 9.527, 24.135], [3.831, 2.528, 22.559], [5.238, 4.269, 23.045], [7.978, 1.216, 19.831], [6.354, 6.018, 22.754], [6.05, 2.542, 20.017], [8.271, 6.448, 19.183], [2.125, 4.373, 15.303], [10.345, 0.919, 16.965], [5.201, 4.638, 14.166], [3.938, 4.133, 16.975], [2.826, 5.793, 13.921], [7.989, 5.176, 14.098], [9.51, 3.331, 18.542], [9.856, 5.234, 12.184], [1.372, 7.23, 12.956], [7.496, 8.2, 17.314], [1.355, 9.987, 18.77], [6.945, 3.062, 14.37], [5.096, 10.061, 12.942], [7.261, 9.031, 19.765], [2.773, 0.732, 16.729], [0.816, 2.257, 14.697], [0.957, 9.81, 12.131], [0.301, 6.005, 19.241]]}, "structure_after_r2SCAN": {"cell_angstrom": [10.5, 10.5, 30.0], "elements": "O O O O Si O Si O O O O O Si O O Si Si Si O Si Si O O O Si O Si O O Si O O O Si O O O O O Si Si O O Si O O O O O Si Si O O O O O O Si Si O Si O O O Si Si O O Si O O Si O Hf Hf O O O O O O O O O O O O Hf O O Hf Hf O O O Hf Hf O O Hf O Hf Hf O Hf Hf Hf Hf O O Hf O Hf O O O O O O O O O O Hf O O O O Hf Hf Hf Hf O O O O Hf O Hf O O Hf O O O O Ba Gd O O Ba O Ba O Gd Ba O O Ba O Ba", "tags": "01001111001000010100011011110001001000001110110010001011111100011010110121211222221112211222122211121112112111222212111121112122211212222221211111111111111111111", "positions_angstrom": [[7.958, 3.794, 7.789], [8.36, 2.149, 10.258], [5.118, 6.359, 5.489], [9.864, 5.05, 6.238], [2.963, 9.53, 9.702], [0.261, 3.003, 9.412], [2.861, 3.419, 11.548], [9.339, 3.623, 15.711], [9.252, 0.925, 7.94], [0.346, 1.408, 5.807], [4.487, 3.547, 11.844], [6.62, 9.999, 7.803], [1.799, 3.466, 8.751], [5.679, 4.941, 7.578], [5.818, 0.955, 5.63], [0.902, 10.899, 17.89], [1.825, 1.175, 6.485], [5.142, 8.265, 15.64], [1.164, 7.209, 6.696], [4.845, 2.131, 6.181], [5.746, 4.946, 5.945], [6.084, 3.692, 9.805], [7.06, 7.851, 12.484], [1.703, 10.051, 6.49], [1.284, 0.701, 11.286], [5.448, 9.872, 15.669], [6.869, 7.256, 10.998], [5.835, 5.942, 11.224], [5.318, 7.782, 7.819], [0.31, 5.913, 7.27], [3.46, 8.271, 6.144], [6.058, 2.905, 16.204], [8.858, 8.914, 8.969], [5.643, 9.071, 8.752], [2.877, 8.501, 10.972], [2.117, 8.838, 8.569], [7.311, 4.863, 5.48], [4.976, 3.59, 5.429], [1.847, 2.175, 7.773], [2.095, 8.552, 6.971], [9.451, 7.624, 9.514], [4.79, 7.807, 14.086], [10.409, 0.744, 10.474], [9.296, 1.217, 6.311], [7.133, 1.408, 12.724], [2.845, 3.655, 9.926], [4.357, 10.012, 9.07], [9.771, 6.56, 8.295], [6.12, 8.453, 10.179], [6.4, 3.652, 8.262], [5.002, 7.804, 6.219], [8.697, 2.614, 5.735], [8.299, 6.721, 10.428], [8.28, 0.032, 5.761], [1.991, 2.051, 11.976], [7.188, 3.826, 12.037], [2.163, 4.533, 12.447], [9.69, 1.716, 9.377], [6.732, 2.208, 17.476], [0.242, 7.682, 10.667], [6.719, 10.214, 6.166], [3.318, 1.574, 5.907], [5.481, 2.404, 7.691], [9.347, 2.835, 12.785], [8.107, 2.36, 11.866], [8.514, 4.124, 6.292], [2.442, 0.46, 10.189], [6.064, 8.851, 5.541], [5.844, 4.296, 11.258], [6.524, 7.418, 15.922], [1.253, 4.799, 8.002], [1.375, 8.291, 11.724], [7.031, 3.672, 23.008], [2.896, 3.97, 20.754], [8.496, 3.67, 24.401], [10.073, 10.414, 18.69], [0.977, 5.042, 21.182], [1.778, 7.172, 23.012], [1.778, 10.677, 23.008], [1.781, 3.675, 23.018], [9.754, 10.685, 22.811], [4.542, 8.926, 24.767], [2.429, 3.401, 19.009], [3.834, 8.067, 16.571], [3.08, 8.524, 20.8], [7.348, 5.418, 24.83], [4.505, 10.686, 22.812], [3.79, 1.846, 18.927], [6.015, 8.731, 21.272], [4.54, 5.424, 24.778], [5.918, 8.92, 23.302], [8.5, 7.169, 24.4], [8.078, 1.379, 17.094], [2.103, 8.925, 24.82], [9.756, 3.673, 22.819], [5.912, 1.922, 23.3], [6.691, 6.602, 14.042], [5.898, 5.516, 21.242], [6.099, 1.962, 21.274], [11.162, 1.925, 23.303], [4.864, 3.578, 19.592], [3.372, 10.276, 16.107], [9.646, 10.919, 20.615], [7.353, 8.92, 24.826], [6.092, 10.66, 20.505], [9.406, 2.948, 17.454], [8.501, 10.674, 24.397], [2.551, 10.453, 20.944], [10.954, 1.947, 21.201], [6.078, 7.175, 19.275], [3.25, 7.172, 24.397], [7.028, 10.672, 23.012], [3.249, 3.674, 24.406], [9.788, 5.424, 24.774], [5.917, 1.293, 18.566], [2.096, 1.922, 24.83], [3.325, 5.842, 20.014], [3.173, 1.936, 21.026], [4.282, 10.478, 19.77], [3.082, 10.914, 14.371], [9.787, 1.922, 24.776], [1.501, 9.835, 16.854], [8.3, 5.032, 20.692], [7.562, 6.963, 20.587], [7.345, 1.922, 24.826], [7.345, 3.502, 18.359], [4.538, 1.925, 24.774], [2.1, 5.426, 24.832], [11.165, 8.925, 23.299], [9.943, 3.777, 20.615], [4.544, 7.202, 20.663], [11.164, 5.422, 23.306], [11.132, 9.486, 21.118], [9.755, 7.175, 22.815], [9.792, 8.926, 24.768], [4.508, 7.17, 22.814], [3.249, 10.677, 24.396], [4.505, 3.677, 22.82], [5.912, 5.419, 23.306], [8.562, 2.283, 20.351], [7.029, 7.168, 23.015], [6.742, 3.646, 20.336], [8.933, 7.549, 19.454], [2.667, 4.941, 15.442], [11.001, 1.785, 17.153], [5.506, 5.109, 14.152], [4.397, 5.068, 17.232], [3.273, 6.014, 13.788], [8.273, 5.53, 14.049], [10.174, 4.21, 18.747], [10.053, 5.346, 12.188], [1.53, 7.264, 12.929], [7.958, 9.15, 17.603], [1.957, 11.112, 19.122], [7.509, 3.455, 14.435], [5.175, 10.249, 12.796], [7.912, 10.093, 20.1], [3.481, 1.499, 17.02], [1.545, 2.724, 14.829], [1.101, 9.859, 12.195], [0.969, 7.221, 19.606]]}, "run_times": ["melt and quench of 2 cells with the learned potential PET-MAD, 64 runs (161 atoms): 1,948 to 7,378 s each on 4 vCPUs (AMD EPYC, Intel Xeon).", "r²SCAN relaxation in VASP, 126 runs (161 atoms): 1,208 to 7,001 s each on 16 vCPUs (AMD EPYC, Intel Xeon).", "HSE06 single point in VASP, 4 runs (161 atoms): 1,937 to 2,268 s each on 16 vCPUs (AMD EPYC)."]}